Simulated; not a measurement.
{"stack_from_the_bottom_up": "MoSi2(110) | WSi2(110)", "subject": "The electrical resistance and the adhesion of a clean, sharp join of two conductors, as at the floor of a via in a chip's wiring.", "series": ["Sharp joins with MoSi2(110) (what changes is the other conductor, and with it the match of the lattices)", "Sharp joins with WSi2(110) (what changes is the other conductor, and with it the match of the lattices)"], "method": {"structure": "Plane-wave PAW r²SCAN in our DFT code, at 0 K, with a smooth cutoff centred on 450 eV and no spin–orbit coupling. The slab has 30 atoms and 18 Å², with vacuum beyond it and a dipole correction. Its crystals share one plane lattice, at which each bulk was relaxed along the normal. Each lead's outer planes keep that bulk's spacing, and the upper ones move as one block. The rest was relaxed with 44 k-points in the plane and 0.2 eV of Gaussian smearing, without spin.", "search": "The learned potentials PET-MAD-XS and PET-MAD proposed forms, in 360 relaxations and short anneals. Those varied each crystal's translation and twin, and the number of each lead's atoms at its face (by whole formula units), which come from or go to its bulk. 2 of 2 independent searches ended within 0.01 J/m² of PET-MAD's lowest. r²SCAN relaxed 1 form, and the lowest that kept both leads' crystals whole is given. The faces, their terminations and orientation, and the repeat were chosen, and not searched. The interfaces were kept sharp, so mixing and reaction weren't tried.", "resistance": "Landauer transmission at zero bias between two semi-infinite perfect crystals, from plane-wave PAW DFT in our DFT code, in r²SCAN, PBEsol, LAK (the meta-GGA of Lebeda, Aschebrock and Kümmel) and PBEsol+SOC (with spin–orbit coupling), all on one structure. The junction's potential comes from a slab of 60 atoms, with about 15 Å or more of each crystal, k-points that span 38 Å or more, a Gaussian smearing of 0.1 eV and no search for lower electronic states. Each crystal's potential comes from a bulk run of its own. The plane waves fade out smoothly around 450 eV in r²SCAN, 330 eV in PBEsol, 570 eV in LAK and 330 eV in PBEsol+SOC. The conductance per area, G, is averaged over the electrons' energies at 300 K, with the atoms at rest, and is summed over 1,440 inequivalent k-points in r²SCAN, which the program refined. With G₁ and G₂ the perfect crystals' ballistic conductances, the specific resistance is 1/G − (1/G₁ + 1/G₂)/2, a formula that takes the arriving electrons' directions to be randomised. 1 fΩ m² is 10⁻¹⁵ Ω m².", "adhesion": "The work of adhesion parts two materials. A bare lead is left with a perfect, pure face, for which any atoms come from or go to its bulk. Each half keeps the stack's plane lattice, and was shaken and relaxed by r²SCAN, with no search for reconstructions. The energies are single points with 96 k-points and 0.15 eV of smearing, extrapolated to none, each with a search for lower electronic states, which tries other magnetic orders in r²SCAN only. PBEsol and RPBE use r²SCAN's structures, scaled evenly to their own mean volume of the two leads."}, "checks_and_errors": {"resistance": "This method missed its lab check. On sharp joins of 27 pairs of elemental metals, the main method differed from the resistances measured in cold, mostly sputtered multilayers by a factor of 1.8 on average, with 16 too high, and several off by over threefold. A magnet counted by a quarter of the sum of its two spins' resistances. Without the 4 pairs that mix most in those samples the mean factor was 1.6. Where two pairs' measurements differ by over 75%, it ordered them rightly 83% of the time. Through a layer of h-BN it was many orders of magnitude under the one measurement, whose transferred sheet may not have been in clean contact. We found no usable measurement for a conducting liner, a residue or a compound's join. As a second code, SIESTA with TBtrans repeated 88 of our smaller junctions in PBEsol, on the same structures and by the same formula. Of those, 53 had a liner or residue, and 81 were drawn at random. It gave no result on 2 more. It hadn't finished 2 more. Our DFT code's whole resistance differed from SIESTA's by a median 1.9%, and by at most 17%.", "adhesion": "Works of adhesion missed our lab check, on 12 similar pairs, nearly all with Cu. Clean cells at 0 K differed from the measurements, most of which were made hot, by 99% of their size on average (10 too high).", "our_tests_of_these_stacks": "In 12 stacks, longer leads with refined k-points moved the resistance by under 4%, but by 9% through graphene. In eight, denser k-points moved the work by under 1%. Relaxing 4 Å more of each lead moved the work by up to 3%, and the resistance by up to 4% in six joins and by 5, 9 and 21% through three crystalline films. In 12 joins drawn at random, a search of twice the effort from another seed found a form over 0.01 J/m² lower once, by 0.02 J/m². Another orientation can change both values far more. ", "limits": "A real join is often rough, mixed or contaminated. A small repeat has no widely spaced misfit dislocations, and fixes the crystals' orientation and strain."}, "layers_in_r²SCAN": {"lower MoSi2": {"crystal": "C11b", "surface_cells": 1, "principal_strains_in_the_plane_percent": [0.2, -0.1], "strain_along_the_normal_percent": 0.0}, "upper WSi2": {"crystal": "C11b", "surface_cells": 1, "principal_strains_in_the_plane_percent": [0.1, -0.2], "strain_along_the_normal_percent": 0.0, "least_angle_between_its_closest_rows_and_those_of_the_crystal_below_deg": 0}, "atoms_added_to_the_lower_and_the_upper_lead's_perfect_face": [0, 0]}, "resistance": {"by_method": {"r²SCAN": {"specific_resistance_fOhm_m2": 1.59, "conductance_per_fOhm_m2": 0.1023, "perfect_crystal's_ballistic_conductance_per_fOhm_m2": {"lower MoSi2": 0.114, "upper WSi2": 0.132}, "percent_of_channels_reflected": {"lower MoSi2": 10.1, "upper WSi2": 22.5}, "percent_that_must_reflect_for_want_of_a_channel_at_the_same_wavevector_of_this_cell": {"lower MoSi2": 0.0, "upper WSi2": 14.0}, "program's_estimate_of_the_k_sum's_error_in_the_conductance_percent": 0.9}, "PBEsol": {"specific_resistance_fOhm_m2": 1.36, "conductance_per_fOhm_m2": 0.1099, "perfect_crystal's_ballistic_conductance_per_fOhm_m2": {"lower MoSi2": 0.121, "upper WSi2": 0.138}, "percent_of_channels_reflected": {"lower MoSi2": 9.34, "upper WSi2": 20.4}, "percent_that_must_reflect_for_want_of_a_channel_at_the_same_wavevector_of_this_cell": {"lower MoSi2": 1.0, "upper WSi2": 13.0}, "program's_estimate_of_the_k_sum's_error_in_the_conductance_percent": 0.8}, "LAK": {"specific_resistance_fOhm_m2": 2.31, "conductance_per_fOhm_m2": 0.09123, "perfect_crystal's_ballistic_conductance_per_fOhm_m2": {"lower MoSi2": 0.105, "upper WSi2": 0.129}, "percent_of_channels_reflected": {"lower MoSi2": 13.0, "upper WSi2": 29.1}, "percent_that_must_reflect_for_want_of_a_channel_at_the_same_wavevector_of_this_cell": {"lower MoSi2": 0.0, "upper WSi2": 19.0}, "program's_estimate_of_the_k_sum's_error_in_the_conductance_percent": 1.0}, "PBEsol+SOC": {"specific_resistance_fOhm_m2": 1.49, "conductance_per_fOhm_m2": 0.1064, "perfect_crystal's_ballistic_conductance_per_fOhm_m2": {"lower MoSi2": 0.12, "upper WSi2": 0.133}, "percent_of_channels_reflected": {"lower MoSi2": 11.5, "upper WSi2": 20.2}, "percent_that_must_reflect_for_want_of_a_channel_at_the_same_wavevector_of_this_cell": {"lower MoSi2": 3.0, "upper WSi2": 12.0}, "program's_estimate_of_the_k_sum's_error_in_the_conductance_percent": 0.9}}, "range_across_methods_as_percent_of_their_mean": 56.6, "what_it_adds_to_a_via_of_10_by_10_nm_in_r²SCAN_ohm": 15.9, "specific_resistance_if_the_join_scattered_every_electron_at_random_from_r²SCAN's_leads_fOhm_m2": 8.19}, "adhesion": {"lower MoSi2 | upper WSi2": {"work_of_adhesion_J_m2": {"r²SCAN": 4.7, "PBEsol": 4.97, "RPBE": 4.12}, "work_functions_of_the_parted_faces_in_r²SCAN_eV": {"lower half": 4.13, "upper half": 4.24}}}, "with_copper_for_comparison": {"Cu(111) | MoSi2(110)": {"specific_resistance_fOhm_m2": {"r²SCAN": 14.8, "PBEsol": 13.5, "LAK": 16.3}, "work_of_adhesion_J_m2": {"r²SCAN": 2.84, "PBEsol": 3.14, "RPBE": 2.22}}, "Cu(111) | WSi2(110)": {"specific_resistance_fOhm_m2": {"r²SCAN": 11.6, "PBEsol": 10.9, "LAK": 11.8, "PBEsol+SOC": 11.1}, "work_of_adhesion_J_m2": {"r²SCAN": 3.0, "PBEsol": 3.28, "RPBE": 2.36}}}, "bonds_and_charges_in_r²SCAN": {"lower MoSi2 | upper WSi2": {"spacing_of_the_two_first_layers_A": 2.27, "their_ranges_of_heights_A": [0.01, 0.01], "pairs_of_the_two_materials": {"Si-Si": {"shortest_A": 2.63, "within_2.66_A": {"per_nm2": 11.3, "mean_A": 2.63}}, "Si-W": {"shortest_A": 2.61, "within_3.07_A": {"per_nm2": 11.3, "mean_A": 2.61}}, "Mo-Si": {"shortest_A": 2.6, "within_3.07_A": {"per_nm2": 11.3, "mean_A": 2.6}}, "Mo-W": {"shortest_A": 3.21, "within_3.48_A": {"per_nm2": 11.3, "mean_A": 3.21}}}, "atoms_at_the_interface": {"lower MoSi2": {"Si": {"atoms": 2, "mean_bader_charge_e": -0.07}, "Mo": {"atoms": 1, "mean_bader_charge_e": 0.17}}, "upper WSi2": {"W": {"atoms": 1, "mean_bader_charge_e": 0.08}, "Si": {"atoms": 2, "mean_bader_charge_e": -0.05}}}}, "the leads' deeper relaxed planes": {"lower MoSi2": {"Si": {"atoms": 4, "mean_bader_charge_e": -0.08}, "Mo": {"atoms": 2, "mean_bader_charge_e": 0.16}}, "upper WSi2": {"W": {"atoms": 2, "mean_bader_charge_e": 0.1}, "Si": {"atoms": 4, "mean_bader_charge_e": -0.05}}}, "net_bader_charge_e_per_nm2": {"lower MoSi2": 0.1, "upper WSi2": -0.1}}, "notes": ["In r²SCAN, PBEsol, LAK and PBEsol+SOC: a crystal has few channels. "], "structure": {"about": "The relaxed slab. Its first 6 atoms and its next 6 are perfect crystal, which the lower and the upper lead continue.", "cell_A": [[4.516, 0.0, 0.0], [2.239, 3.9219, 0.0], [0.0, 0.0, 34.0]], "atoms_A": [["Si", 2.265, 1.315, 8.764], ["Si", 4.49, 2.607, 8.764], ["Mo", 0.0, 0.0, 8.764], ["Si", 5.642, 3.276, 6.5], ["Si", 1.113, 0.646, 6.5], ["Mo", 3.377, 1.961, 6.5], ["W", 3.379, 1.96, 24.631], ["Si", 1.117, 0.647, 24.631], ["Si", 5.641, 3.273, 24.631], ["W", 0.002, -0.001, 26.902], ["Si", 4.495, 2.607, 26.902], ["Si", 2.263, 1.312, 26.902], ["Si", 5.641, 3.274, 15.55], ["Si", 1.114, 0.646, 15.55], ["Mo", 3.377, 1.96, 15.557], ["Si", 2.264, 1.314, 13.287], ["Si", 4.491, 2.607, 13.288], ["Mo", 0.0, -0.001, 13.294], ["Si", 5.642, 3.275, 11.024], ["Si", 1.113, 0.646, 11.024], ["Mo", 3.378, 1.96, 11.028], ["W", 0.0, -0.001, 17.826], ["Si", 4.494, 2.608, 17.818], ["Si", 2.262, 1.312, 17.818], ["W", 3.378, 1.96, 20.097], ["Si", 1.119, 0.648, 20.092], ["Si", 5.638, 3.272, 20.092], ["W", 0.001, -0.001, 22.364], ["Si", 4.495, 2.608, 22.365], ["Si", 2.262, 1.311, 22.365]]}, "run_times": ["r²SCAN relaxation of a bulk crystal, in our DFT code, 2 runs (3 atoms): 11 to 17 s each on 16 vCPUs (AMD EPYC).", "r²SCAN relaxation of the bulk crystals on their common plane lattice, in our DFT code (3 atoms): 22 s on 16 vCPUs (AMD EPYC).", "search for the stack's forms with the learned potentials PET-MAD-XS and PET-MAD, 2 runs (30 atoms): 101 to 112 s each on 16 vCPUs (AMD EPYC).", "r²SCAN relaxation of the stack, in our DFT code (30 atoms): 52 s on 16 vCPUs (AMD EPYC).", "r²SCAN single point, in our DFT code, 3 runs (15 to 30 atoms): 56 to 296 s each on 16 vCPUs (AMD EPYC, Intel Xeon).", "r²SCAN relaxation of one of the parted halves, in our DFT code, 2 runs (15 atoms): 11 to 23 s each on 16 vCPUs (AMD EPYC).", "PBEsol relaxation of a bulk crystal, in our DFT code, 2 runs (3 atoms): 13 to 21 s each on 16 vCPUs (AMD EPYC).", "PBEsol single point, in our DFT code, 3 runs (15 to 30 atoms): 31 to 82 s each on 16 vCPUs (AMD EPYC).", "RPBE relaxation of a bulk crystal, in our DFT code, 2 runs (3 atoms): 14 to 21 s each on 16 vCPUs (AMD EPYC).", "RPBE single point, in our DFT code, 3 runs (15 to 30 atoms): 49 to 99 s each on 16 vCPUs (AMD EPYC).", "r²SCAN transmission in our DFT code, 2 runs (60 atoms): 196 to 545 s each on 16 vCPUs (AMD EPYC).", "PBEsol transmission in our DFT code, 2 runs (60 atoms): 265 to 463 s each on 16 vCPUs (AMD EPYC).", "LAK transmission in our DFT code, 2 runs (60 atoms): 230 to 929 s each on 16 vCPUs (AMD EPYC).", "PBEsol+SOC transmission in our DFT code (60 atoms): 549 s on 32 vCPUs (AMD EPYC).", "PBEsol+SOC transmission in our DFT code (60 atoms): 185 s on one H100."]}